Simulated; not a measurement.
{"material": "a (101) superlattice of rutile TiO₂ and ZrO₂, with 3 and 1 planes of cations in turn, stress-free", "wanted": "its permittivity, soft modes and gap, as a capacitor's dielectric", "series": ["a (101) superlattice of rutile TiO₂ and another oxide, with 3 and 1 planes of cations in turn, stress-free: that oxide changes", "a (hkl) superlattice of rutile TiO₂ and ZrO₂, with 3 and 1 planes of cations in turn, stress-free: the layers' plane changes", "a (101) superlattice of rutile TiO₂ and ZrO₂, stress-free: the number of planes of each changes"], "method": "Plane-wave PAW DFT in VASP 6.6.1 (a patched build, r10 and r13), at 0 K and without spin, in a neutral periodic cell, Ti₁₂Zr₄O₃₂. It has a cutoff of 600 eV, mostly the GW potentials, a correction for Pulay stress, and 32 k-points, moved a quarter of a step off Γ. The learned potential PET-MAD searched for distortions from 34 shaken starts, and PBEsol relaxed its lowest 2 minima and went on from the lowest. Each functional relaxed the atoms and the lattice itself, and went on downhill wherever a vibration at Γ was unstable, alone or with a strain, whose stiffness was taken from the learned potential. So only distortions with this cell's period were tried. Force constants are by central differences: along all 141 directions in PBEsol, and along the soft and polar ones (20 in r²SCAN+rVV10 and 24 in the LDA) in the others, with PBEsol's between the rest. Optical permittivities and Born charges are by perturbation theory, which VASP doesn't have for meta-GGAs. So each permittivity that is labelled r²SCAN+rVV10 has that functional's structure and forces, but PBEsol's optical part and Born charges on that structure. For fields of 1 MV/cm, the atoms are relaxed at fixed strain under the field's forces on their zero-field Born charges, with the symmetry that the field leaves. Gaps are on a finer mesh through Γ. A hybrid's is for the r²SCAN+rVV10 structure, as PBEsol's gap there plus the hybrid's change from it on a coarse mesh. The dielectric-dependent hybrid is PBE0 with its share of exact exchange set to 1 over PBEsol's mean optical permittivity there. In the LDA the force constants and the relaxations in a field have a real-space grid twice as fine as the structure's, since the force on Zr is sensitive to it.", "definitions": "Permittivities are relative and at fixed strain, for one domain with classical ions at 0 K, and have no part from moving walls, hopping defects or carriers. a, b and c are the conventional axes of the ideal rutile structure, as this cell deforms them. Where it shears them, values along a, b and c are along the three perpendicular directions that lie nearest to them. A mean is a third of the trace. A numerical range is for every force constant being 0.1 eV/Å² stiffer or softer, and a permittivity is given as over a value where a direction that carries a dipole is too flat to resolve. The permittivity between two fields is the change in electric displacement over the change in field, each applied to the relaxed cell. An axis's soft mode is the lowest transverse vibration that gives at least a tenth of the ions' permittivity along it, or else the one that gives most. Where several give about a tenth, a slight change in the forces can change which that is. A negative frequency is an imaginary one. A polar distortion is one that allows a polarisation which the ions on their ideal sites wouldn't, and may be only a dopant's off-centring. Shifts are from the nearest ideal sites, less the anions' mean shift. Their polarisation has no part from the electrons, and includes that of the atoms that move around a dopant or vacancy, which isn't ferroelectricity. Space groups hold within 0.012 Å, and coordinations are Hoppe's effective ones. A cell's framework is the bonds of the cations on Ti's sites, up to 1.3 times each one's mean length. The cell counts as its phase while it keeps most of the ideal framework's bonds, gains few others, and keeps roughly its shape, so it may be tilted, distorted, or rebuilt around a dopant.", "known_errors": ["Against measurements, where the first method is judged by marks that were set beforehand. In these checks alone, a cell with any polar distortion counts as having a 1/ε of 0, since none of the measured crystals is ferroelectric.", "1/ε of rutile, anatase, SnO₂ and GeO₂ at room temperature, in r²SCAN+rVV10, PBEsol and the LDA: 7 values are off by a mean 27%, 31% and 21%, or with signs −23%, −31% and −19% (mark 20%). That misses.", "1/ε of rutile, titanates and BaZrO₃ under 50 K, in r²SCAN+rVV10, PBEsol and the LDA: 6 values are off by a mean 32%, 49% and 31%, or with signs −27%, −49% and −2.7% (mark 20%). That misses.", "1/ε between undoped oxides or their axes, in r²SCAN+rVV10, PBEsol and the LDA: 20 changes are off by 23%, 24% and 26% of their mean size (mark 50%); the sign is right in 20, 20 and 20 of 20 (mark 80%). That passes. Scored again afterwards, with each polar cell's own permittivity: 20 changes are off by 24%, 26% and 26% of their mean size; the sign is right in 20, 19 and 20 of 20.", "SrTiO₃'s permittivity between ±1 MV/cm at room temperature, from a fit that is probably extrapolated, and which of two directions in rutile a field lowers more, in r²SCAN+rVV10, PBEsol and the LDA: 1 value is off by 39%, 54% and 17%, or with signs 39%, 54% and 17% (mark 30%); the sign is right in 1, 1 and 1 of 1 (mark 100%). That misses.", "Undoped oxides' soft modes at room temperature, in r²SCAN+rVV10, PBEsol and the LDA: 11 values are off by a mean 17%, 27% and 15%, or with signs −14%, −27% and −9% (mark 15%). That misses.", "Undoped oxides' lattice constants at room temperature, in r²SCAN+rVV10, PBEsol and the LDA: 12 values are off by a mean 0.2%, 0.3% and 1.2%, or with signs −0.2%, −0.3% and −1.2% (mark 0.5%). That passes.", "Undoped oxides' optical permittivity, which for the first method is PBEsol's on its structure, in r²SCAN+rVV10, PBEsol and the LDA: 7 values are off by a mean 15%, 16% and 15%, or with signs 15%, 16% and 15% (mark 10%). That misses.", "Undoped oxides' gaps, mostly optical ones, in HSE06, the dielectric-dependent hybrid, r²SCAN+rVV10, PBEsol and the LDA: 18 values are off by a mean 8%, 6%, 29%, 42% and 40%, or with signs −2.6%, 3.0%, −29%, −42% and −40% (mark 10%); 11 changes are off by 38%, 20%, 38%, 48% and 43% of their mean size (mark 50%); the sign is right in 10, 11, 10, 9 and 10 of 11 (mark 80%). That passes.", "No superlattice has a check against measurements.", "Undoped rutile TiO₂ is much too soft here. Its permittivity in r²SCAN+rVV10 is about 270 along a and 440 along c, against a measured 90 and 167 at room temperature, and 115 and 251 at 4 K (Samara and Peercy). So it probably turns polar too readily with strain or dopants. In PBEsol even the stress-free crystal distorts, by its vibration at (½, ½, ¼), which the real one doesn't.", "A ferroelectric cell's permittivity is that of one frozen domain. So a dopant or strain that makes it more polar can lower it here, and yet raise it at room temperature, by bringing the Curie point nearer. No such permittivity has a check against measurements.", "A finer k-mesh moved a soft mode's force constant by up to 0.1 eV/Å² in rutile, anatase and SrTiO₃, which is about 3% of a permittivity of 100, and 30% of one of 1,000. Equivalent axes can differ by as much. Four cases were repeated whole on finer meshes, which moved their gaps by under 1%.", "In the first 63 repeats in Quantum ESPRESSO, with other potentials, PBEsol's 1/ε differed by a median 3%. Soft crystals differed more: KTaO₃'s permittivity was about 330 here and 2,500 there, and BaO's 109 and 75.", "The learned potential slightly favours polar forms. Of the first 135 cells that were searched again from another seed, two ended lower, by 1 and 4 meV per formula unit. "], "doubts": ["Some of these results are doubtful; see the notes after them."], "principal_static_permittivities": {"r²SCAN+rVV10": [116, 241, 311], "LDA": [109, 182, 204]}, "its_share_of_the_ions'_permittivity": {"r²SCAN+rVV10": [0.26, 0.35, 0.51], "LDA": [0.21, 0.66, 0.43]}, "gap_eV": {"r²SCAN+rVV10": 2.4, "LDA": 2.02, "HSE06": 3.6, "dielectric-dependent hybrid": 3.34}, "dielectric-dependent_hybrid's_share_of_exact_exchange": 0.144, "space_group": {"r²SCAN+rVV10": "P2_1/c", "PBEsol": "P2_1/c", "LDA": "P2_1/c"}, "a_b_c_A": {"r²SCAN+rVV10": [4.641, 4.66, 3.033], "LDA": [4.603, 4.627, 3.001]}, "angles_deg": {"r²SCAN+rVV10": [90.0, 90.2, 90.0], "LDA": [90.0, 90.2, 90.0]}, "volume_per_formula_unit_A3": {"r²SCAN+rVV10": 32.8, "LDA": 31.96}, "what_explains_them_in_r²SCAN+rVV10": {"by_element": {"Ti": {"shortest_bond_A": 1.885, "coordination": 5.9, "largest_shift_A": 0.13}, "Zr": {"shortest_bond_A": 2.058, "coordination": 6.0, "largest_shift_A": 0.0}, "O": {"largest_shift_A": 0.17}}, "framework's_bonds": {"ideal": 96, "lost": 0, "new": 0}, "valence_edge": {"elements'_shares": {"O": 0.98}}, "conduction_edge": {"elements'_shares": {"Ti": 0.95}}}, "changes": {"from": "rutile TiO₂, stress-free", "the gap, in eV": {"r²SCAN+rVV10": 0.19, "LDA": 0.18, "HSE06": 0.2, "dielectric-dependent hybrid": 0.34, "methods_agree_on_the_sign": "yes"}}, "r²SCAN+rVV10_structure": {"cell_A": [[0.0, 4.66, 0.0], [9.272, 0.0, 6.051], [9.292, 0.0, -6.083]], "fractional_positions": {"Ti": "0.5022 0.0109 0.2514; 0.9978 0.0109 0.0014; 0.5000 0.2500 0.0000; 0.5022 0.0109 0.7514; 0.9978 0.0109 0.5014; 0.5000 0.2500 0.5000; 0.0000 0.2500 0.2500; 0.4978 0.4891 0.2486; 0.0022 0.4891 0.9986; 0.0000 0.2500 0.7500; 0.4978 0.4891 0.7486; 0.0022 0.4891 0.4986", "Zr": "0.5000 0.7500 0.0000; 0.5000 0.7500 0.5000; 0.0000 0.7500 0.2500; 0.0000 0.7500 0.7500", "O": "0.1964 0.0816 0.3214; 0.3036 0.0816 0.0714; 0.6966 0.1779 0.1701; 0.1966 0.3221 0.0799; 0.1964 0.0816 0.8214; 0.3036 0.0816 0.5714; 0.6966 0.1779 0.6701; 0.8034 0.1779 0.4201; 0.1966 0.3221 0.5799; 0.3034 0.3221 0.3299; 0.6964 0.4184 0.4286; 0.8036 0.4184 0.1786; 0.2021 0.5632 0.3378; 0.2979 0.5632 0.0878; 0.6754 0.6636 0.1868; 0.1754 0.8364 0.0632; 0.8034 0.1779 0.9201; 0.3034 0.3221 0.8299; 0.6964 0.4184 0.9286; 0.8036 0.4184 0.6786; 0.2021 0.5632 0.8378; 0.2979 0.5632 0.5878; 0.6754 0.6636 0.6868; 0.8246 0.6636 0.4368; 0.1754 0.8364 0.5632; 0.3246 0.8364 0.3132; 0.7021 0.9368 0.4122; 0.7979 0.9368 0.1622; 0.8246 0.6636 0.9368; 0.3246 0.8364 0.8132; 0.7021 0.9368 0.9122; 0.7979 0.9368 0.6622"}}, "notes_on_the_results": {"doubts": ["In PBEsol a vibration that carries a dipole is so soft that the static permittivity normal to the layers is uncertain by more than 20%."]}, "run_times": ["a search with the learned potential PET-MAD (48 atoms): 248 s on 16 vCPUs (AMD EPYC).", "PBEsol relaxation in VASP, 7 runs (48 atoms): 1,849 to 3,365 s each on 32 vCPUs (AMD EPYC).", "PBEsol forces on displaced atoms in VASP, 22 runs (48 atoms): 917 to 7,425 s each on 32 vCPUs (AMD EPYC, Intel Xeon).", "forces on displaced atoms in VASP, with no result as it passed its time limit: 9,004 s on 32 vCPUs (Intel Xeon).", "r²SCAN+rVV10 relaxation in VASP (48 atoms): 5,051 s on 32 vCPUs (AMD EPYC).", "PBEsol permittivity and Born charges by perturbation theory in VASP, 2 runs (48 atoms): 15,688 to 17,810 s each on 32 vCPUs (AMD EPYC).", "r²SCAN+rVV10 forces on displaced atoms in VASP, 8 runs (48 atoms): 1,763 to 3,229 s each on 32 vCPUs (AMD EPYC, Intel Xeon).", "LDA relaxation in VASP, 2 runs (48 atoms): 1,896 to 2,064 s each on 32 vCPUs (AMD EPYC).", "LDA forces on displaced atoms in VASP, 18 runs (48 atoms): 901 to 2,198 s each on 32 vCPUs (AMD EPYC, Intel Xeon).", "r²SCAN+rVV10 relaxation under constant forces in VASP, 2 runs (48 atoms): 3,865 to 6,985 s each on 32 vCPUs (AMD EPYC).", "r²SCAN+rVV10 levels on a fine mesh in VASP (48 atoms): 753 s on 32 vCPUs (AMD EPYC).", "PBEsol relaxation under constant forces in VASP, 2 runs (48 atoms): 1,858 to 2,925 s each on 32 vCPUs (Intel Xeon).", "PBEsol levels on a fine mesh in VASP, 2 runs (48 atoms): 326 to 528 s each on 32 vCPUs (AMD EPYC).", "LDA permittivity and Born charges by perturbation theory in VASP (48 atoms): 31,377 s on 32 vCPUs (Intel Xeon).", "LDA relaxation under constant forces in VASP (48 atoms): 2,741 s on 32 vCPUs (AMD EPYC).", "LDA levels on a fine mesh in VASP (48 atoms): 404 s on 32 vCPUs (AMD EPYC).", "HSE06 single point in VASP (48 atoms): 1,648 s on 32 vCPUs (Intel Xeon).", "dielectric-dependent hybrid single point in VASP (48 atoms): 1,690 s on 32 vCPUs (AMD EPYC)."]}